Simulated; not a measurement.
{"formula": "CrGeNbO6", "space_group": "P4_2nm", "property": "altermagnetism and spin splitting", "method": {"name": "r²SCAN+U (U = 1 eV on Cr)", "program": "dft", "known_error": "Its classing of a given order agreed with a second analysis for all 137 antiferromagnets in our tests, and r²SCAN overstated the largest splitting by 40% in the one metal that we set against photoemission (Yang et al., arXiv:2405.12575)."}, "notes": ["These values belong to the calculated collinear order, which may well not be the real one, and another order would have others.", "The remaining notes are on the crystal's structure and ground state.", "In our tests on oxides, the gap in r²SCAN with a U missed measured ones by 0.5 eV on average, and was about as often too wide as too narrow.", "r²SCAN+U can choose the wrong magnetic order, or give one to a crystal that really has none."], "structure": {"cell": {"a": 4.577, "c": 8.903}, "sites": [["Cr", "2a", 0, 0, 0], ["Ge", "2a", 0, 0, 0.3323], ["Nb", "2a", 0, 0, 0.6701], ["O", "4c", 0.1901, 0.1901, 0.1723], ["O", "4c", 0.1913, 0.1913, 0.4929], ["O", "4c", 0.2053, 0.2053, 0.8294]], "relaxed_in": "r²SCAN+U (U = 1 eV on Cr)", "starting_structure": "a calculated one from the Alexandria database"}, "values": {"is_altermagnet": true, "largest_spin_moment_within_a_sphere_μB": 2.41, "wave_type": "d", "mean_splitting_in_the_top_1_eV_of_filled_states_eV": 0.03, "mean_splitting_in_the_bottom_1_eV_of_empty_states_eV": 0.072, "largest_splitting_in_those_filled_states_eV": 0.158, "is_clearly_below_other_sorts_of_order": false, "best_other_order_less_best_altermagnet_meV_per_magnetic_atom": null}, "ground_state": {"method": "r²SCAN+U", "program": "dft", "energy_above_hull_meV_per_atom": 22, "magnetic_order": "antiferromagnetic"}, "notes_on_the_results": {"notes": ["In the calculated order, spins are parallel out to 4.58 Å, and opposed in all of the Cr–Cr pairs at 5.50 Å and in none at 6.47 Å. The real crystal's pattern can be another.", "It is an altermagnet, of d-wave type. No translation or inversion takes one spin's atoms to the other's, but a fourfold screw rotation does. So the two spins' bands are split, with a sign that changes across two surfaces through Γ. Of the orders that were searched, the best that isn't an altermagnet came out no higher than it. That compares the best order of each sort on the structure and k-points of the search's rougher runs, and so leaves out what each gains by relaxing. An order that alternates from cell to cell is no altermagnet. For each of the 5 distinct ways to double the cell, the one that is most like this order was also run, with no atom moved from this order's own relaxed structure. The lowest of those, which alternates across the (101) planes, lies within 0.5 meV per Cr of it, which is too close to rank.", "The splittings leave out spin–orbit coupling, and are between each band and the same band of the other spin at its k-point. A mean splitting is over a mesh of 1,009 k-points that is skewed to keep off the planes where symmetry allows no splitting. The largest splitting found in the top 1 eV of the filled states is 0.16 eV, between −0.35 and −0.20 eV from the valence top, at a point near k = (0.21, 0.21, 0.5). Bands are paired in order of energy, which understates a splitting where they cross. Here k is in the reciprocal axes of the conventional cell."]}, "run_times": {"this_property": ["r²SCAN+U single point with band energies (18 atoms, 192 k-points, bands at 504 k-points, spin-polarised): 91 s on 16 vCPUs (AMD EPYC).", "r²SCAN+U single point (18 atoms, 128 k-points, spin-polarised): 44 s on 4 vCPUs (AMD EPYC).", "r²SCAN+U single point, 5 runs (36 atoms, 64 k-points, spin-polarised): 18 to 29 s each on 16 vCPUs (AMD EPYC), summing to 2.2 min.", "Together these used 63 vCPU-minutes."]}}